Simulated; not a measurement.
{"formula": "BaIr2GeAs", "space_group": "I4mm", "property": "relaxed structure and formation energy", "method": {"name": "r²SCAN", "program": "our DFT code", "known_error": "On compounds other than oxides and halides in our tests, it missed measured formation enthalpies by 0.06 eV per atom and volumes by 1.6% on average. Its competing phases and elements may have used one too. Put on one zero, their energies agreed within 0.13 meV per atom in nine of ten, but about one magnetic run in fifty ended in another state."}, "notes": ["A learned potential took the relaxation's first steps, and DFT finished it. No distortion of lower symmetry was looked for, except any that an order of spins or orbitals brings, so the crystal may be unstable against one.", "The values with spin–orbit coupling rest on a further run, with no atom moved. All the others leave it out. In our tests on six compounds, our DFT code and VASP differed by 0.01 eV per atom on average in the coupling's effect on the formation energy.", "The hull is built from a list of measured and predicted phases of these elements, in the same method. Most of those were relaxed by a learned potential and then loosely by DFT, which in a few left the potential's cell as it was.", "In our tests the cohesive energies of 22 transition metals missed by 0.4 eV per atom on average, and a compound carries its elements' errors in proportion.", "The states at the Fermi level are averaged over about 0.1 eV.", "Our list of phases has no other structure of this formula, so none was compared."], "structure": {"cell": {"a": 4.107, "c": 12.877}, "sites": [["Ba", "2a", 0, 0, 0], ["Ir", "4b", 0, 0.5, 0.2475], ["Ge", "2a", 0, 0, 0.3532], ["As", "2a", 0, 0, 0.6458]], "relaxed_in": "r²SCAN", "before_relaxation": {"source": "a calculated one from the Open Quantum Materials Database", "space_group": "I4mm", "cell": {"a": 4.142, "c": 12.923}, "sites": [["Ba", "2a", 0, 0, 0], ["Ir", "4b", 0, 0.5, 0.2485], ["Ge", "2a", 0, 0, 0.3558], ["As", "2a", 0, 0, 0.6455]]}}, "values": {"formation_energy_eV_per_atom": -0.74, "energy_above_hull_meV_per_atom": 0, "cohesive_energy_eV_per_atom": 5.35, "band_gap_eV": 0.0, "states_at_fermi_level_per_eV_per_atom": 0.4, "unenhanced_sommerfeld_coefficient_mJ_per_K2_per_mol_of_atoms": 0.95, "density_g_per_cm3": 10.23, "volume_Å3_per_atom": 21.73, "magnetic_order": "none", "formation_energy_with_spin_orbit_eV_per_atom": -0.716, "band_gap_with_spin_orbit_eV": 0.0, "states_at_fermi_level_with_spin_orbit_per_eV_per_atom": 0.4, "dimensions_of_bonding": 3, "is_polar": true, "nearest_neighbours_Å": {"Ir–As": 2.44, "Ir–Ge": 2.46, "Ba–As": 3.46}, "neighbours": {"Ba": "4 As at 3.46 Å and 4 Ge at 3.47 Å", "Ir": "2 As at 2.44 Å, 2 Ge at 2.46 Å and 4 Ir at 2.90 Å", "Ge": "4 Ir at 2.46 Å and 4 Ba at 3.47 Å", "As": "4 Ir at 2.44 Å and 4 Ba at 3.46 Å"}, "shortest_distances_of_other_pairs_Å": {"Ba–Ir": 3.79}, "lowest_mixture_of_other_formulas": [{"formula": "BaIr2As2", "space_group": "I4/mmm", "share_of_atoms": 0.5, "formation_energy_eV_per_atom": -0.754, "structure_is_by_analogy": true}, {"formula": "BaIr2Ge2", "space_group": "P2_1/c", "share_of_atoms": 0.5, "formation_energy_eV_per_atom": -0.701, "structure_is_by_analogy": true}], "energy_above_that_mixture_meV_per_atom": -13}, "notes_on_the_results": {"notes": ["Through its 4 As, Ba shares edges with 4 Ba, and corners with 4 Ba (Ba–As–Ba 114°). That count leaves out Ir and Ge.", "The formation energy is relative to bcc Ba, fcc Ir, diamond Ge and black As (not its usual form).", "The relaxed crystal is itself among the listed phases, one from OQMD.", "No lower state came from starting with parallel spins."]}, "run_times": {"relaxation_and_ground_state": ["The learned potential PET-MAD, first guess at the structure, which DFT may not use (5 atoms): 13 s on 4 vCPUs (AMD EPYC).", "Our DFT code, r²SCAN single point, 5 runs (5 atoms): from 10 s (100 k-points, spin-polarised) to 20 s (800 k-points) on 4 vCPUs (AMD EPYC), summing to 69 s.", "Our DFT code, r²SCAN relaxation (5 atoms, 400 k-points, 5 steps): 21 s on 4 vCPUs (AMD EPYC).", "Our DFT code, r²SCAN single point with band energies (5 atoms, 400 k-points, bands at 184 k-points): 30 s on 4 vCPUs (AMD EPYC).", "Our DFT code, r²SCAN single point with density of states (5 atoms, 147 k-points, 1,176-point k-mesh for the density of states): 16 s on 4 vCPUs (AMD EPYC).", "Our DFT code, r²SCAN+SOC single point with density of states (5 atoms, 147 k-points, 1,176-point k-mesh for the density of states): 23 s on 16 vCPUs (AMD EPYC).", "Together these used 16 vCPU-minutes."]}}